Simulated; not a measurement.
{"formula": "Sc(NH3)Cl3", "space_group": "P-1", "property": "lattice thermal conductivity", "of": {"temperature_K": 300}, "method": {"name": "the phonons' Boltzmann equation with three-phonon, four-phonon and isotope scattering, and wave-like tunnelling between branches, on forces from r²SCAN+rVV10", "program": "The DFT code, phono3py 4.13 and FourPhonon 1.3, with our own scripts for the force constants", "known_error": "In our tests near 300 K, some in PBEsol, crystals that were too anharmonic for this method or had imaginary modes came out at 0.3 to 4 times the measured value."}, "notes": ["An element's sites are numbered in the order in which the structure lists them.", "Wavevectors q are in the reciprocal axes of the conventional cell.", "The remaining notes are on the crystal's structure and ground state.", "The gap in r²SCAN+rVV10 is typically 20 to 30% too narrow, by our tests."], "caution": "Some of these results are doubtful; see the notes after them.", "structure": {"cell": {"a": 6.924, "b": 9.06, "c": 9.141, "alpha": 72.44, "beta": 78.03, "gamma": 78.82}, "sites": [["Sc", "2i", 0.0834, 0.1948, 0.4386], ["Sc", "2i", 0.3999, 0.3087, 0.0503], ["N", "2i", 0.2918, 0.2866, 0.5353], ["N", "2i", 0.2982, 0.7983, 0.0425], ["H", "2i", 0.1843, 0.7729, 0.0036], ["H", "2i", 0.2756, 0.4062, 0.4997], ["H", "2i", 0.2674, 0.2569, 0.6541], ["H", "2i", 0.2681, 0.762, 0.1613], ["H", "2i", 0.2842, 0.9177, 0.0134], ["H", "2i", 0.4386, 0.2488, 0.5034], ["Cl", "2i", 0.0889, 0.4212, 0.2019], ["Cl", "2i", 0.1061, 0.955, 0.6633], ["Cl", "2i", 0.2087, 0.6786, 0.434], ["Cl", "2i", 0.2272, 0.1912, 0.9241], ["Cl", "2i", 0.4, 0.08, 0.2863], ["Cl", "2i", 0.4137, 0.5503, 0.8299]], "relaxed_in": "r²SCAN+rVV10", "starting_structure": "a measured one from the Crystallography Open Database"}, "values": {"conductivity_W_per_m_K": null}, "ground_state": {"method": "r²SCAN+rVV10", "program": "dft", "energy_above_hull_meV_per_atom": 0, "magnetic_order": "none"}, "notes_on_the_results": {"notes": ["The conductivity isn't settled, since the calculation gives its phonons a mean width of 76.0% of their frequencies, counting none as over 100%, which is too wide for the method, whose limit is 8%. That width may be the method's error, since the crystal has stiff bonds, with phonons up to 3504 cm⁻¹, and where such bonds swing, as in a molecular ion, this method can overstate four-phonon scattering. Without four-phonon scattering, whose calculated rates are unsure once they are so high, the mean width would be 4.5%. The fitted force constants give no imaginary phonon.", "Much of the heat would pass by tunnelling between modes, which this method overestimates in a crystal of weakly bound layers, chains or molecules. The solution itself came to 1.72 W/(m K), as a mean over directions. That and the figures below may be far off, and count as no values. In our tests, crystals that were too anharmonic mostly came out at 0.4 to 0.9 times their measured conductivities, but CuI at 4 times. The force constants were fitted to the forces in 142 randomly displaced supercells, with Born charges found by perturbation theory with r²SCAN.", "By direction, the solution came to 1.71 W/(m K) along a, 1.65 along b and 1.69 along c, and its principal values are 1.56, 1.72 and 1.89. The lowest lies 33° from b. The lowest isn't settled, since much of it is tunnelling between modes, which this method overestimates across weakly bound layers or chains. The middle principal value, 1.72, may be too high, since 96% of it is tunnelling between modes, which this method overestimates across weakly bound chains or molecules.", "The heat capacity is 1.66 MJ/(m³ K). In displacements as large as classical thermal motion's, the cubic forces are 19% of the harmonic ones. The strongest bonds set that figure, which says little of a loosely held atom. Over all the modes, most of which carry little heat, the phonons' widths are on average 76.0% of their frequencies, and would be 4.5% without four-phonon scattering. Four-phonon collisions make 82% of the scattering of those that carry the heat.", "Half of the heat is carried by phonons below 30 cm⁻¹, and nine tenths below 218, in a spectrum that reaches 3504 and whose widest gap runs from 1633 to 3348. Half is carried by free paths of over 1.3 nm, in modes that hold 0.52% of the heat capacity. Half is carried by phonons that are faster than 1.8 km/s, and half by those that live longer than 0.59 ps. These medians follow whichever modes still carry the heat, so more scattering can raise them.", "By frequency, in steps of 50 cm⁻¹ from zero, the shares of the heat are 78, 11, 1, 0, 2 and 4%, with 5% above 300. By branch, counted from the lowest at each wavevector, the first 6 carry 24, 33, 14, 6, 2 and 2%, and the other 90 together 18%.", "These are the 8 modes with the largest shares of the heat on this mesh of 175 wavevectors, each with its number of equivalent wavevectors, its frequency, speed and lifetime, and their joint share: branch 2 at q = (0, 0, 1/5), ×2, 15 cm⁻¹, 1.8 km/s, 5.3 ps, 5.4%; branch 2 at q = (1/7, 1/5, 1/5), ×2, 24 cm⁻¹, 2.3 km/s, 2.6 ps, 4.4%; branch 2 at q = (1/7, 0, 0), ×2, 16 cm⁻¹, 2.6 km/s, 2.2 ps, 4.2%; branch 1 at q = (0, 0, 1/5), ×2, 10 cm⁻¹, 1.6 km/s, 4.5 ps, 3.6%; branch 3 at q = (1/7, 0, 1/5), ×2, 31 cm⁻¹, 3.2 km/s, 0.94 ps, 2.8%; branch 2 at q = (0, 1/5, 1/5), ×2, 21 cm⁻¹, 1.8 km/s, 2.5 ps, 2.6%; branch 1 at q = (1/7, 0, 0), ×2, 8 cm⁻¹, 1.9 km/s, 2.4 ps, 2.5%; branch 3 at q = (1/7, 1/5, 1/5), ×2, 31 cm⁻¹, 3.0 km/s, 0.87 ps, 2.5%. The modes nearest Γ also stand for the longer waves that the mesh misses, so their shares, and those of the lowest frequencies, depend on the mesh. The four-phonon rates are sampled at random, so the lifetime and share of a mode that is scattered mostly that way can be far off.", "It would be 36% higher without four-phonon scattering, the same with one isotope of each element, and the same by relaxation times. Tunnelling between modes gives 97% of it, or 1.7 W/(m K), which is left out of the shares of the heat above. In grains of 100 nm, whose walls scatter every phonon, it is 1.72 W/(m K), or 100% as much. That includes 1.7 W/(m K) of tunnelling, which was calculated again with the walls' scattering added to the modes' widths. Of the heat in those grains, tunnelling aside, half is carried below 31 cm⁻¹ and nine tenths below 230, and the lowest three branches carry 71%. Tunnelling isn't calculated again for the mean values without four-phonon scattering and with one isotope of each element, but is held at 1.7 W/(m K).", "By the fitted force constants, the lowest optical mode at Γ is 31 cm⁻¹, with 73% of its kinetic energy on Cl (23% on Cl5 and 18% on Cl3), 12% on N (11% on N1) and 12% on Sc; and the lowest mode of the waves that double the cell, at q = (0, 1/2, 1/2), is 21 cm⁻¹, moving the atoms mostly along a, with 65% of its kinetic energy on Cl (14% on Cl5 and 14% on Cl2) and 27% on Sc (14% on Sc2 and 13% on Sc1). Under 40 cm⁻¹ the fit can be off by tens of cm⁻¹, and can hide a weak instability. A mode can be low because its atoms are heavy, so these shares needn't show which atom is held most loosely.", "At 300 K its phonons are strongly damped. Heat then also shifts their frequencies, which is left out, and can change the value by a third or more. The widths and the four-phonon share may be too high, and the conductivity too low, since the crystal has stiff bonds, with phonons up to 3504 cm⁻¹, and where such bonds swing, as in a molecular ion, this method can overstate four-phonon scattering. Hydrogen's zero-point motion is large, and its effect on the force constants is left out. In our test, r²SCAN gave LiH 1.5 times its measured conductivity, and NaH 3 times a pressed pellet's.", "In its harmonic spectrum, by frozen waves, a mode at Γ or on the zone's boundary is too soft, beside the calculation's noise, to be sure of its frequency or that it's real."]}, "run_times": {"this_property": ["Drawing of randomly displaced supercells: 8 s on 4 vCPUs (AMD EPYC).", "r²SCAN+rVV10 single point, 146 runs: from 5 s (96 atoms, 2 k-points) to 25 s (160 atoms, 4 k-points) on 16 vCPUs, summing to 30 min.", "r²SCAN DFPT permittivity and Born charges with their ground state (32 atoms, 24 k-points, further k-points of its own for the field's response): 20 s on 16 vCPUs (AMD EPYC).", "phono3py and FourPhonon, phonon Boltzmann transport with three-phonon scattering and randomly sampled four-phonon processes, after a fit of force constants to given forces (32 atoms, 175 three-phonon q-points): 29 min on 32 vCPUs (Intel Xeon).", "Together these used 23 vCPU-hours."]}}